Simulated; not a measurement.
{"formula": "YFe4Sn6", "space_group": "I-42m", "property": "magnetocrystalline anisotropy and orbital moments", "method": {"name": "r²SCAN with spin–orbit coupling, in the projected form, by second variation, summed by tetrahedra, without the spins' canting", "program": "dft", "known_error": "On 20 ferromagnetic metals in our tests, given their measured structures and orders, it had the measured easy direction for 16 and the anisotropy constant within a factor of two for 10, but another order can reverse its sign. r²SCAN has no unique form for spins that can tilt. On 60 random magnets with small cells, in the DFT code but with smearing, older PAW data and coarser k-meshes, the spin–orbit part in its multicollinear form, which we trust less, differed from the projected form's by a median of 21%, and had the other sign for 6."}, "notes": ["These values belong to the calculated collinear order, which may well not be the real one, and another order would have others.", "The anisotropy is for 0 K, and includes the dipolar energy. We haven't tested the orbital moments against measurements.", "An element's sites are numbered as they come in the structure.", "The remaining notes are on the crystal's structure and ground state.", "r²SCAN puts the magnetic metals Cr, Fe and Co too low in energy beside many of their compounds, so one that has been made can seem unstable, most of all where that element is among its competing phases. r²SCAN puts grey tin, the reference for Sn, about 0.1 eV per atom too far below white tin, the metal (against the real difference in Mehl et al., arXiv:2010.07168). So a metal's formation energy can be about 0.1 eV too high for each Sn atom, as our fit to measured intermetallics also finds, with a wide scatter. That changes its energy above the hull only where elemental Sn is a competing phase.", "r²SCAN can give a metal moments that are too large, or that the real one lacks, and can choose the wrong order."], "structure": {"cell": {"a": 6.889, "c": 9.518}, "sites": [["Y", "2a", 0, 0, 0], ["Fe", "8i", 0.1534, 0.1534, 0.4387], ["Sn", "4c", 0, 0.5, 0], ["Sn", "8i", 0.1887, 0.1887, 0.718]], "relaxed_in": "r²SCAN", "starting_structure": "a guess, made by putting other elements into another crystal's structure, and relaxing or resizing it with learned potentials"}, "values": {"anisotropy_constant_MJ_per_m3": -0.81, "anisotropy_energy_meV_per_magnetic_atom": -0.29, "easy_plane_at_right_angles_to": "c", "direction_is_clear_of_the_k_point_error": true, "field_that_turns_it_out_of_the_plane_T": 4.2, "spin_magnetisation_T": 0.48, "orbital_moments_μB": {"spins along c": {"Y": -0.001, "Fe": 0.063, "Sn1": 0.001, "Sn2": 0.004}, "spins along a": {"Y": 0.004, "Fe": 0.077, "Sn1": 0.003, "Sn2": 0.001}}}, "ground_state": {"method": "r²SCAN", "program": "dft", "energy_above_hull_meV_per_atom": 158, "magnetic_order": "ferromagnetic"}, "notes_on_the_results": {"notes": ["Spin–orbit coupling is added to the collinear state by second variation. In r²SCAN the spin moments within atomic spheres are Y −0.06, Fe 2.55, Sn2 −0.04 μB.", "The spins lie in the plane at right angles to c. Along c they cost 0.286 meV per magnetic atom more, so K = −0.81 MJ/m³, to within about 0.02 from the k-points and how they are summed.", "In meV per magnetic atom, the energy along a less that along c is made of −0.272 from spin–orbit coupling in second variation with smearing, +0.004 from removing the smearing and −0.017 from the dipolar fields between the atoms (without a sample's shape). Half the change in each element's spin–orbit energy is Y −0.014, Fe −0.106, Sn −0.158. That splits what two elements cause together equally between them, and would add up to the first part if second order were exact.", "Orbital moments are means over a site's atoms, projected on orthogonalised (Löwdin) atomic orbitals, in second variation, and positive where parallel to the atom's spin.", "As a magnet it has no easy axis, and so no magnetic hardness.", "The dipolar part is summed over the spin density of the run without spin–orbit coupling. It leaves out each atom's field on itself, taking an atom to be all the points that lie nearest to it.", "In its projected form, r²SCAN sees the spin density only along the direction that is being tested, so a tilt of the spins away from that direction has no exchange field. Symmetry lets the spins cant when they lie along some of these directions. The projected form leaves out the energy of that canting, which can exceed the whole anisotropy, and reverse its sign.", "The finest k-mesh has 5,832 points. The directions' energies are summed on it by tetrahedra, which have no smearing but converge more slowly with the k-mesh. The density, the spin and orbital moments and the elements' shares have a Gaussian smearing of 0.1 eV. The PAW data and the cutoff, of 561 eV, are the defaults of the DFT code."]}, "run_times": {"this_property": ["r²SCAN single point (11 atoms, 6×6×6 k-mesh, spin-polarised): 42 s on 4 vCPUs (Intel Xeon).", "NumPy and SciPy, dipolar sum over the spin density: 7 s on 4 vCPUs (Intel Xeon).", "r²SCAN single point with force-theorem magnetic anisotropy, continued from the converged state, 2 runs (11 atoms, 6×6×6 k-mesh, spin-polarised): 5.0 min (12×12×12 k-mesh for the non-self-consistent bands) and 18 min (18×18×18 k-mesh for the non-self-consistent bands) on 4 vCPUs (Intel Xeon).", "Together these used 97 vCPU-minutes."]}}